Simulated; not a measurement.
{"formula": "Ba3BiP", "space_group": "P2_1/c", "property": "electric field gradients and quadrupole couplings", "method": {"name": "r²SCAN+rVV10", "program": "dft", "known_error": "In our tests on 74 crystals, 83 quadrupole couplings of various elements lay typically 10% from the measured ones, and within 25% four times in five, though small ones can be far off."}, "notes": ["The gradients are for atoms at rest. Vzz is the tensor's principal value of largest size. A coupling is the size of eQVzz/h, for the isotope's tabulated quadrupole moment Q (Stone, IAEA, INDC(NDS)-0833, 2021, and for Bi arXiv:2503.19488). A site's number counts its element's sites in the structure's order. The gradients are calculated with harder PAW data than usual, which can change the gradients at elements other than Bi by about a tenth.", "Spin–orbit coupling is left out, which can move the gradients at and beside Bi. In our tests it moved some heavy elements' by next to nothing, and Bi's in Bi₂Se₃ by over half.", "The remaining notes are on the crystal's structure and ground state.", "With spin–orbit coupling a gap in r²SCAN+rVV10 is usually too narrow, so it needn't be nearer the real one than the gap without."], "caution": "The crystal's structure or ground state is in some doubt; see the notes after the results.", "values": {"sites": {"Ba1": {"Vzz_1e21_V_per_m2": 16.7, "asymmetry": 0.51, "isotope": "137Ba", "quadrupole_coupling_size_MHz": 95.6, "highest_NQR_line_MHz": 49.8}, "Ba2": {"Vzz_1e21_V_per_m2": 14.3, "asymmetry": 0.37, "isotope": "137Ba", "quadrupole_coupling_size_MHz": 81.7, "highest_NQR_line_MHz": 41.8}, "Ba3": {"Vzz_1e21_V_per_m2": 9.68, "asymmetry": 0.79, "isotope": "137Ba", "quadrupole_coupling_size_MHz": 55.2, "highest_NQR_line_MHz": 30.3}, "Bi": {"Vzz_1e21_V_per_m2": -9.12, "asymmetry": 0.71, "Vzz_axis": "at 32° to its shortest bond (to Ba)", "isotope": "209Bi", "quadrupole_coupling_size_MHz": 93.1, "highest_NQR_line_MHz": 14.9}, "P": {"Vzz_1e21_V_per_m2": 2.28, "asymmetry": 0.64}}}, "structure": {"cell": {"a": 9.707, "b": 8.993, "c": 9.406, "beta": 100.88}, "sites": [["Ba", "4e", 0.0425, 0.0044, 0.2165], ["Ba", "4e", 0.2552, 0.6091, 0.0757], ["Ba", "4e", 0.3703, 0.2083, 0.9771], ["Bi", "4e", 0.4038, 0.5655, 0.7613], ["P", "4e", 0.0654, 0.2148, 0.5156]], "relaxed_in": "r²SCAN+rVV10", "starting_structure": "a calculated one from the Alexandria database"}, "ground_state": {"method": "r²SCAN+rVV10", "program": "dft", "energy_above_hull_meV_per_atom": 35, "magnetic_order": "none"}, "notes_on_the_results": {"notes": ["By Löwdin's projections, Bi's p orbital along the axis of Vzz holds 1.31 electrons, and the two across it 1.30 each on average. These counts move charge from anions to cations, so they compare only between sites with like neighbours, and to about 0.03 electron. In our tests an imbalance of under 0.2 electron followed the gradient poorly.", "The remaining notes are on the crystal's structure and ground state.", "The crystal lies 35 meV per atom above another structure of this formula, one built by analogy with a form of Ca₃BiP, in space group Pnma.", "Spin–orbit coupling narrows the gap in r²SCAN+rVV10 little, if at all. In our tests on such compounds of Pb, Bi or Po, that gap was typically 20 to 30% narrower than HSE06's, which may itself be too wide."]}, "run_times": {"this_property": ["r²SCAN+rVV10 single point with electric field gradients (20 atoms, 54 k-points, 800 eV cutoff): 62 s on 16 vCPUs (AMD EPYC).", "r²SCAN+rVV10 single point (20 atoms, 54 k-points): 34 s on 16 vCPUs (AMD EPYC).", "Together these used 26 vCPU-minutes."]}}